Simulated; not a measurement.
{"formula": "AuIrBr4", "space_group": "C2/c", "property": "Bader charges", "method": {"name": "r²SCAN+rVV10, with Bader's analysis of the density", "program": "our DFT code", "known_error": "In our tests on over 100 crystals, our DFT code's and VASP's mean charges of an element differed by 0.01 e in the median, and by about 0.3 e at most, in perchlorates, where our DFT code's match a calculation with all the electrons."}, "notes": ["A Bader charge is not an oxidation state: in a salt it's usually smaller, and in an alloy it also counts how the atoms share the space.", "Our own script averages the atoms' charges, and gives any maximum of the density on a bond between two like atoms of a non-metal or metalloid to those atoms.", "The values leave out spin–orbit coupling.", "The remaining notes are on the crystal's structure and ground state.", "In our tests on compounds of Rh, Ir, Pd, Pt or Au with oxygen or a halogen, the gap in r²SCAN+rVV10 was typically 30 to 50% narrower than HSE06's, which may itself be too wide."], "values": {"mean_charges_e": {"Au": 0.22, "Ir": 0.67, "Br": -0.22}, "mean_basin_volumes_Å3": {"Au": 32.5, "Ir": 16.4, "Br": 31.3}}, "structure": {"cell": {"a": 6.741, "b": 17.51, "c": 6.353, "beta": 94.6}, "sites": [["Au", "4e", 0, 0.1581, 0.25], ["Ir", "4e", 0, 0.5523, 0.25], ["Br", "8f", 0.2081, 0.4527, 0.4434], ["Br", "8f", 0.203, 0.3452, 0.9356]], "relaxed_in": "r²SCAN+rVV10", "starting_structure": "a calculated one from the Alexandria database"}, "ground_state": {"method": "r²SCAN+rVV10", "program": "our DFT code", "energy_above_hull_meV_per_atom": 83, "magnetic_order": "none"}, "notes_on_the_results": {"notes": ["The basins leave out 7% of the cell, where the density is under 0.001 electrons per bohr³."]}, "run_times": {"this_property": ["Our DFT code, r²SCAN+rVV10 single point with Bader charges (12 atoms, 108 k-points): 14 s on 16 vCPUs (Intel Xeon)."]}}